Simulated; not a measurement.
{"formula": "K2UTiSe4", "space_group": "P2/m", "property": "electric field gradients and quadrupole couplings", "method": {"name": "r²SCAN+rVV10", "program": "dft", "known_error": "In our tests on 74 crystals, none a known magnet or with a U, 83 quadrupole couplings lay typically 10% from the measured ones, but small ones can be far off, and in four salts with nearly degenerate d orbitals Fe's Mössbauer splittings were mostly 1.6 to 3 times too large."}, "notes": ["The gradients are for atoms at rest. Vzz is the tensor's principal value of largest size. A coupling is the size of eQVzz/h, for the isotope's tabulated quadrupole moment Q (Stone, IAEA, INDC(NDS)-0833, 2021). A site's number counts its element's sites in the structure's order.", "Spin–orbit coupling is left out, which can move the gradients at and beside U. In our tests it moved some heavy elements' by next to nothing, and Bi's in Bi₂Se₃ by over half.", "The gradients are those of the magnetic state, whose order, uneven filling of the orbitals or slight distortion can give a site a gradient or an asymmetry that the structure's symmetry forbids. Where it makes a site's atoms differ, the largest is given. An NQR line leaves out the hyperfine field of that order, which would split it.", "The remaining notes are on the crystal's structure and ground state.", "A partly filled 5f shell has several states in r²SCAN, and a calculation can end in one that is up to 0.1 eV per atom above the lowest, with another gap and another ranking of the magnetic orders.", "The ground state's moments on uranium are the spins alone, without the orbital moments that spin–orbit coupling brings. The real moments on uranium, and their order, may be quite different, or they may vanish.", "r²SCAN puts the filled 5f levels of uranium too high and the empty ones too low, so the real gap may be much wider than r²SCAN's.", "The ground state's two gaps alone don't show whether spin–orbit coupling has inverted the bands.", "With spin–orbit coupling a gap in r²SCAN+rVV10 is usually too narrow, unless the bands are inverted, so it needn't be nearer the real one than the gap without.", "r²SCAN+rVV10 can choose the wrong magnetic order, or give one to a crystal that really has none."], "caution": "The crystal's structure or ground state is in some doubt; see the notes after the results.", "values": {"sites": {"K1": {"Vzz_1e21_V_per_m2": -1.71, "asymmetry": 0.08, "isotope": "39K", "quadrupole_coupling_size_MHz": 2.49, "highest_NQR_line_MHz": 1.25}, "K2": {"Vzz_1e21_V_per_m2": -2.06, "asymmetry": 0.41, "isotope": "39K", "quadrupole_coupling_size_MHz": 3.0, "highest_NQR_line_MHz": 1.54}, "U": {"Vzz_1e21_V_per_m2": null}, "Ti": {"Vzz_1e21_V_per_m2": -3.6, "asymmetry": 0.5, "Vzz_axis": "at 14° to its shortest bond (to Se)", "isotope": "49Ti", "quadrupole_coupling_size_MHz": 21.5, "highest_NQR_line_MHz": 4.49}, "Se1": {"Vzz_1e21_V_per_m2": 6.87, "asymmetry": 0.21}, "Se2": {"Vzz_1e21_V_per_m2": -6.36, "asymmetry": 0.31}}}, "structure": {"cell": {"a": 6.928, "b": 4.109, "c": 7.945, "beta": 107.5}, "sites": [["K", "1a", 0, 0, 0], ["K", "1e", 0.5, 0.5, 0], ["U", "1f", 0, 0.5, 0.5], ["Ti", "1g", 0.5, 0, 0.5], ["Se", "2m", 0.2498, 0, 0.7096], ["Se", "2n", 0.2823, 0.5, 0.3043]], "relaxed_in": "r²SCAN+rVV10", "starting_structure": "a calculated one from the Alexandria database"}, "ground_state": {"method": "r²SCAN+rVV10", "program": "dft", "energy_above_hull_meV_per_atom": 14, "magnetic_order": "ferromagnetic", "kind_of_order_is_decided_in_this_method": false}, "notes_on_the_results": {"notes": ["In 10²¹ V/m², Vzz comes out as +13.1 (asymmetry 0.39) at U. That isn't given as a value, since the f shell may be partly filled, and this calculation can't be relied on for which of its orbitals are filled.", "The remaining notes are on the crystal's structure and ground state.", "The magnetic order is undecided, since an order that lay near or below parallel spins in rougher runs has no final run on this structure."]}, "run_times": {"this_property": ["r²SCAN+rVV10 single point with electric field gradients, with its SCF unconverged (32 atoms, 72 k-points, spin-polarised): 55 min on 16 vCPUs (Intel Xeon).", "r²SCAN+rVV10 single point with electric field gradients (32 atoms, 72 k-points, spin-polarised): 39 min on 32 vCPUs (Intel Xeon).", "Together these used 36 vCPU-hours."]}}